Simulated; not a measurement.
{"formula": "ZrTe5", "space_group": "Cm", "property": "Seebeck coefficient against doping and temperature", "of": {"carriers": "electrons"}, "method": {"name": "Boltzmann equation at a constant relaxation time, on HSE06's bands with spin–orbit coupling, as our own script fitted them to its levels and r²SCAN's", "program": "The DFT code and BoltzTraP2 26.3.1", "known_error": "In our tests on 16 doped crystals with gaps under 1 eV in r²SCAN, it missed 66 measured coefficients by 20 μV/K in the median, and nine in ten by under 70."}, "notes": ["BoltzTraP2 interpolated the bands from 594 k-points that symmetry leaves distinct, and misses further points near the edges by about 8 meV.", "Each mass is that of one parabolic band with as many electrons and the same conductivity or Seebeck coefficient. Those are of the electrons alone, and count the undoped crystal's own among them.", "The values without an axis are for grains of all orientations side by side. In so low a symmetry the axes are the conductivity's principal ones, which are found anew at each doping and temperature.", "While one sign of carrier conducts, the coefficient depends on how the relaxation time changes with energy, and not on its length. The second set of values has scattering in proportion to the density of states, which in doped crystals missed measurements by more, nearly always falling short, and sometimes had the wrong sign.", "The highest power factor is sought among the dopings of 10¹⁷ to 10²¹ per cm³ that give the coefficient the carriers' own sign, and leave the Fermi level within 0.5 eV of the gap.", "Doping only moves the Fermi level in the static crystal's bands, which is crude at 10²¹ per cm³. Phonon drag and polarons are left out, and whether the crystal can be so doped or so heated isn't calculated.", "The remaining notes are on the crystal's structure and ground state.", "With spin–orbit coupling a gap in r²SCAN+rVV10 is usually too narrow, so it needn't be nearer the real one than the gap without."], "caution": "Some of these results are doubtful; see the notes after them.", "structure": {"cell": {"a": 13.897, "b": 3.998, "c": 8.904, "beta": 127.44}, "sites": [["Zr", "2a", 0, 0, 0], ["Te", "2a", 0.0572, 0, 0.7295], ["Te", "2a", 0.3664, 0, 0.681], ["Te", "2a", 0.5167, 0, 0.2618], ["Te", "2a", 0.6951, 0, 0.191], ["Te", "2a", 0.7523, 0, 0.9094]], "relaxed_in": "r²SCAN+rVV10", "starting_structure": "a calculated one from the Alexandria database"}, "values": {"net_doping_per_cm3": [1e+18, 1e+19, 1e+20, 1e+21], "seebeck_coefficient_microvolt_per_K": {"300 K": [-358, -216, -114, -38], "600 K": [-106, -334, -192, -74], "900 K": [11, -129, -242, -104]}, "seebeck_coefficient_with_scattering_by_density_of_states_microvolt_per_K": {"300 K": [-226, -64, -33, 11], "600 K": [-105, -174, -66, 0], "900 K": [40, -44, -105, -16]}, "seebeck_coefficient_by_axis_microvolt_per_K": {"best conducting": {"300 K": [-357, -215, -115, -44], "600 K": [-92, -334, -195, -83], "900 K": [24, -120, -248, -114]}, "second": {"300 K": [-385, -230, -115, -31], "600 K": [-111, -340, -193, -63], "900 K": [3, -135, -237, -91]}, "third": {"300 K": [-283, -150, -97, -46], "600 K": [-189, -287, -163, -82], "900 K": [-54, -170, -222, -112]}}, "conductivity_over_relaxation_time_1e18_per_ohm_m_s": {"300 K": [0.13, 1.1, 9.4, 59], "600 K": [0.3, 0.96, 8.3, 55], "900 K": [1.6, 1.7, 7.1, 49]}, "conductivity_over_relaxation_time_by_axis_1e18_per_ohm_m_s": {"best conducting": {"300 K": [0.19, 1.7, 14, 90], "600 K": [0.45, 1.4, 12, 85], "900 K": [2.5, 2.6, 11, 77]}, "second": {"300 K": [0.15, 1.4, 13, 80], "600 K": [0.4, 1.3, 11, 72], "900 K": [2.1, 2.3, 9.5, 62]}, "third": {"300 K": [0.048, 0.31, 1.6, 6.7], "600 K": [0.053, 0.19, 1.3, 6.8], "900 K": [0.22, 0.25, 1.1, 6.4]}}, "undoped_seebeck_coefficient_microvolt_per_K": {"300 K": 68, "600 K": 38, "900 K": 28}, "undoped_seebeck_coefficient_with_scattering_by_density_of_states_microvolt_per_K": {"300 K": -192, "600 K": -19, "900 K": 50}, "undoped_seebeck_coefficient_by_axis_microvolt_per_K": {"best conducting": {"300 K": 47, "600 K": 54, "900 K": 41}, "second": {"300 K": 147, "600 K": 33, "900 K": 20}, "third": {"300 K": -200, "600 K": -79, "900 K": -38}}, "undoped_conductivity_over_relaxation_time_1e18_per_ohm_m_s": {"300 K": 0.0043, "600 K": 0.29, "900 K": 1.6}, "undoped_conductivity_over_relaxation_time_by_axis_1e18_per_ohm_m_s": {"best conducting": {"300 K": 0.006, "600 K": 0.44, "900 K": 2.5}, "second": {"300 K": 0.0056, "600 K": 0.39, "900 K": 2.1}, "third": {"300 K": 0.0012, "600 K": 0.047, "900 K": 0.22}}, "undoped_carriers_of_each_sign_per_cm3": {"300 K": 1.6e+16, "600 K": 1.4e+18, "900 K": 9.5e+18}, "fermi_level_above_the_conduction_band_bottom_eV": {"300 K": [-0.02, 0.05, 0.15, 0.36], "600 K": [-0.12, -0.03, 0.11, 0.34], "900 K": [-0.14, -0.1, 0.05, 0.31]}, "conductivity_mass_in_electron_masses": {"300 K": [0.22, 0.25, 0.3, 0.48], "600 K": [0.3, 0.31, 0.34, 0.52], "900 K": [0.38, 0.38, 0.41, 0.58]}, "seebeck_mass_in_electron_masses": {"300 K": [0.35, 0.51, 0.91, 1.3], "600 K": [0.77, 0.81, 0.97, 1.3], "900 K": [0.99, 1.0, 1.1, 1.3]}, "highest_power_factor_over_relaxation_time_1e10_W_per_m_K2_s": {"300 K": 12, "600 K": 35, "900 K": 58}, "doping_at_that_power_factor_per_cm3": {"300 K": 1e+20, "600 K": 3e+20, "900 K": 5e+20}, "seebeck_coefficient_at_that_power_factor_microvolt_per_K": {"300 K": -105, "600 K": -128, "900 K": -146}, "gap_of_these_bands_eV": 0.29}, "ground_state": {"method": "r²SCAN+rVV10", "program": "dft", "energy_above_hull_meV_per_atom": 41, "magnetic_order": "none"}, "notes_on_the_results": {"notes": ["The bands are r²SCAN's, corrected by a fit to HSE06's own levels at 60 k-points. Near the edges the fit misses a point that is left out of it by about 11 meV, on average.", "The bands have a gap of 0.29 eV, against a gap of 0.20 eV in r²SCAN with spin–orbit coupling. HSE06 was made self-consistent on a thin k-mesh, which can widen a narrow gap by about 0.05 eV.", "Within 0.3 eV of their bottom, the conduction bands have minima at a point near k = (1, 0, −0.06) (2 valleys, in one spin–orbit branch), at a point near k = (0.61, 0.14, 0.21) (4 valleys, in one spin–orbit branch, 0.09 eV higher) and at a point near k = (0.6, 0.15, 0.18) (4 valleys, in one spin–orbit branch, 0.29 eV higher). Here k is in the reciprocal axes of the conventional cell. Valleys with a barrier of under 15 meV between them count as one. Where the coupling parts the spins, a valley that is named for a point may lie beside it.", "The undoped crystal's own electrons and holes change the coefficient by 10 μV/K or more up to 10¹⁹ per cm³ at 600 K and up to 10¹⁹ at 900 K, and the second set's often at heavier doping and lower temperature too. Those values, of which some even have their sign reversed, hang on the gap, and on giving electrons and holes the same relaxation time.", "The undoped values hang on the gap, and the coefficient above all on the assumption that electrons and holes have the same relaxation time. At 300 and 600 K the two sets disagree even in its sign, so the bands alone don't settle it. At 300 K they hold only for a perfect crystal, since a real one's defects can outnumber so few carriers.", "The remaining notes are on the crystal's structure and ground state.", "The crystal lies 41 meV per atom above another structure of this formula, one from the Materials Project in space group Cmcm.", "In r²SCAN+rVV10, a gap as narrow as this crystal's is often half the real one, or less."]}, "run_times": {"this_property": ["r²SCAN single point, 2 runs (6 atoms): 7 s (48 k-points) and 15 s (225 k-points) on 4 vCPUs (AMD EPYC).", "r²SCAN single point with band energies (6 atoms, 135 k-points, bands at 184 k-points): 12 s on 16 vCPUs (AMD EPYC).", "r²SCAN single point with band energies, 4 runs (6 atoms, 135 k-points): from 11 s (bands at 20 k-points) to 16 s (bands at 16 k-points) on 4 vCPUs (AMD EPYC), summing to 53 s.", "r²SCAN+SOC single point with band energies, 8 runs (6 atoms, 108 k-points): from 15 s (bands at 11 k-points) to 39 s (bands at 131 k-points) on 16 vCPUs (AMD EPYC), summing to 3.7 min.", "Gaussian-process model of a hybrid's correction to the bands, 4 runs: 2 to 3 s each on 4 vCPUs (AMD EPYC), summing to 10 s.", "HSE06+SOC single point with band energies, 3 runs (6 atoms, 24 k-points, light settings): from 93 s (bands at 15 k-points) to 2.8 min (bands at 19 k-points) on 16 vCPUs (AMD EPYC), summing to 6.0 min.", "BoltzTraP2, band interpolation and Boltzmann transport (6 atoms, 12 bands, 594 irreducible k-points): 6 s on 4 vCPUs (AMD EPYC).", "BoltzTraP2, band interpolation and search for valleys (6 atoms, 12 bands, 594 irreducible k-points): 4 s on 4 vCPUs (AMD EPYC).", "Together these used 2.7 vCPU-hours."]}}